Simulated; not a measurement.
{"formula": "Y4Rh3Cu", "space_group": "P4/mmm", "property": "plasma frequency and Fermi velocity", "method": {"name": "r²SCAN", "program": "The DFT code and BoltzTraP2 26.3.1", "known_error": "In our tests on 28 metals, its plasma frequencies missed the measured ones by 13% in the median and were mostly too high, most of all in the magnets Fe and FeSn, at 1.7 and 2.6 times the measured."}, "notes": ["BoltzTraP2 interpolated the bands from 770 irreducible k-points. The sums over the Fermi surface are at 300 K, without spin–orbit coupling. The plasma frequency is Drude's, unscreened. All electrons are taken to have one mean free path λ, which isn't calculated. Correlations that make electrons heavier are left out."], "structure": {"cell": {"a": 4.836, "c": 6.894}, "sites": [["Y", "4i", 0, 0.5, 0.2475], ["Rh", "1a", 0, 0, 0], ["Rh", "1b", 0, 0, 0.5], ["Rh", "1c", 0.5, 0.5, 0], ["Cu", "1d", 0.5, 0.5, 0.5]], "relaxed_in": "r²SCAN", "starting_structure": "a calculated one from the Alexandria database"}, "values": {"plasma_frequency_eV": 4.73, "rms_fermi_velocity_1e5_m_per_s": 5.26, "resistivity_times_mean_free_path_1e-16_ohm_m2": 12.7, "lowest_plasma_frequency_eV": 4.7, "highest_plasma_frequency_eV": 4.8, "resistivity_times_mean_free_path_along_best_axis_1e-16_ohm_m2": 12.3, "resistivity_times_mean_free_path_along_worst_axis_1e-16_ohm_m2": 12.8}, "ground_state": {"method": "r²SCAN", "program": "dft", "energy_above_hull_meV_per_atom": 21, "magnetic_order": "none"}, "notes_on_the_results": {"notes": ["The plasma frequency is 4.70 eV in the ab plane and 4.80 along c, with a root mean square of 4.73. On their own k-mesh, these sums have 0.63 states per eV and atom at the Fermi level.", "The resistivity times λ is 12.8 × 10⁻¹⁶ Ω m² in the ab plane and 12.3 along c, with a harmonic mean of 12.7."]}, "run_times": {"this_property": ["r²SCAN single point with band energies, 2 runs (8 atoms, 256 k-points): 15 s (bands at 60 k-points) and 16 s (bands at 135 k-points) on 4 vCPUs (AMD EPYC).", "r²SCAN single point with band energies, 5 runs (8 atoms, 256 k-points): from 9 s (bands at 320 k-points) to 15 s (bands at 770 k-points) on 16 vCPUs (AMD EPYC), summing to 52 s.", "BoltzTraP2, band interpolation and Boltzmann transport, 4 runs (8 atoms, 6 bands): from 6 s (60 irreducible k-points) to 9 s (770 irreducible k-points) on 4 vCPUs (AMD EPYC), summing to 29 s.", "Together these used 18 vCPU-minutes."]}}